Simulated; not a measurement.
{"formula": "Ge4Se3S", "space_group": "P-1", "property": "lattice thermal conductivity", "of": {"temperature_K": 600}, "method": {"name": "the phonons' Boltzmann equation with three-phonon, four-phonon and isotope scattering, and wave-like tunnelling between branches, on forces from r²SCAN+rVV10", "program": "The DFT code, phono3py 4.13 and FourPhonon 1.3, with our own scripts for the force constants", "known_error": "In our test of r²SCAN+rVV10 near 300 K on 14 crystals of layers or chains, and none of molecules, it was typically a factor of 1.4 from the measured value, and mostly too high."}, "notes": ["The conductivity is the ordered model's. Scattering by disorder is left out, so the disordered alloy's may be several times lower, above all where it mixes unlike masses.", "The conductivity is a mean over directions, for the perfect lattice as it is at 0 K, whether or not that survives to this temperature.", "The force constants were fitted to the forces in 142 randomly displaced supercells, with Born charges found by perturbation theory with r²SCAN.", "Across weak bonds the value is the least sure: in three layered crystals, other random supercells moved it by 11 to 24%, and the ratio of the best direction to the worst by up to 37%.", "The strongest bonds set the cubic forces' share, which says little of a loosely held atom.", "The carriers' medians are weighted by the heat that each mode carries, and that of the free path needn't be the product of the other two. These medians follow whichever modes still carry the heat, so more scattering can raise them.", "The carriers' speed along a direction is only its part that way, and the figures that name no direction are of the mean.", "Branches are counted from the lowest at each wavevector.", "The phonons' mesh has 405 wavevectors, and a listed mode's share of the heat is that of all its equivalent wavevectors together. The modes nearest Γ also stand for the longer waves that the mesh misses, so their shares, and those of the lowest frequencies, depend on the mesh. The four-phonon rates are sampled at random, so the lifetime and share of a mode that is scattered mostly that way can be far off.", "Tunnelling between branches is in the conductivity, and is left out of the shares of the heat and of the medians. Tunnelling isn't calculated again for any figure in grains, with one isotope or without four-phonon scattering.", "The grains' walls are taken to scatter every phonon.", "Wavevectors q are in the reciprocal axes of the conventional cell.", "The remaining notes are on the crystal's structure and ground state.", "The gap in r²SCAN+rVV10 is typically 20 to 30% too narrow, by our tests."], "values": {"conductivity_W_per_m_K": 1.9, "conductivity_by_axis_W_per_m_K": {"a": 2.4, "b": 2.3, "c": 1.0}, "principal_conductivities_W_per_m_K": [0.76, 1.6, 3.4], "isotopically_pure_conductivity_W_per_m_K": 2.0, "conductivity_in_100_nm_grains_W_per_m_K": 1.6, "lattice_thermal_diffusivity_mm2_per_s": 1.1, "isochoric_heat_capacity_MJ_per_m3_K": 1.78, "heat_carriers": {"median_free_path_nm": 17, "median_speed_km_per_s": 1.8, "median_lifetime_ps": 8.2, "percent_of_heat_capacity_that_carries_half_the_heat": 1.6}, "heat_carriers_along_the_best_direction": {"median_speed_km_per_s": 1.6, "median_lifetime_ps": 7.4, "percent_of_heat_capacity_that_carries_half_the_heat": 1.4}, "heat_carriers_along_the_worst_direction": {"median_speed_km_per_s": 1.3, "median_lifetime_ps": 15, "percent_of_heat_capacity_that_carries_half_the_heat": 0.23}, "frequency_below_which_heat_is_carried_cm-1": {"50%": 43, "90%": 93}, "percent_of_heat_by_frequency_cm-1": {"0 to 20": 11, "20 to 40": 34, "40 to 60": 27, "60 to 80": 12, "80 to 100": 9, "100 to 120": 3, "over 120": 3}, "percent_of_heat_by_branch": {"1": 19, "2": 17, "3": 17, "4": 6, "5": 9, "6": 4, "7 to 48": 28}, "modes_that_carry_the_most_heat": [{"branch": 3, "at": "q = (1/9, −1/9, 0)", "equivalent_wavevectors": 2, "frequency_cm-1": 23, "speed_km_per_s": 2.9, "lifetime_ps": 43, "percent_of_heat": 2.1}, {"branch": 3, "at": "q = (0, 1/9, 0)", "equivalent_wavevectors": 2, "frequency_cm-1": 28, "speed_km_per_s": 4.2, "lifetime_ps": 18, "percent_of_heat": 1.8}, {"branch": 3, "at": "q = (1/9, 0, 0)", "equivalent_wavevectors": 2, "frequency_cm-1": 28, "speed_km_per_s": 4.2, "lifetime_ps": 17, "percent_of_heat": 1.7}, {"branch": 3, "at": "q = (1/9, 0, −1/5)", "equivalent_wavevectors": 2, "frequency_cm-1": 29, "speed_km_per_s": 4.0, "lifetime_ps": 18, "percent_of_heat": 1.6}, {"branch": 3, "at": "q = (0, 1/9, −1/5)", "equivalent_wavevectors": 2, "frequency_cm-1": 29, "speed_km_per_s": 3.9, "lifetime_ps": 17, "percent_of_heat": 1.5}, {"branch": 3, "at": "q = (0, 0, 1/5)", "equivalent_wavevectors": 2, "frequency_cm-1": 18, "speed_km_per_s": 2.9, "lifetime_ps": 31, "percent_of_heat": 1.4}, {"branch": 1, "at": "q = (1/9, 0, 0)", "equivalent_wavevectors": 2, "frequency_cm-1": 11, "speed_km_per_s": 2.3, "lifetime_ps": 39, "percent_of_heat": 1.2}, {"branch": 1, "at": "q = (0, 1/9, 0)", "equivalent_wavevectors": 2, "frequency_cm-1": 11, "speed_km_per_s": 2.1, "lifetime_ps": 38, "percent_of_heat": 1.0}], "heat_capacity_weighted_anharmonic_linewidth_percent_of_frequency": 2.4, "cubic_forces_at_classical_thermal_displacements_percent_of_harmonic": 27, "four_phonon_percent_of_heat_carrying_phonons_scattering": 16, "tunnelling_percent_of_conductivity": 9}, "structure": {"cell": {"a": 5.877, "b": 5.877, "c": 11.481, "alpha": 101.78, "beta": 102.24, "gamma": 100.62}, "sites": [["Ge", "2i", 0.1279, 0.2457, 0.1247], ["Ge", "2i", 0.2415, 0.6162, 0.6207], ["Ge", "2i", 0.244, 0.8698, 0.3799], ["Ge", "2i", 0.3624, 0.255, 0.8678], ["Se", "2i", 0.2074, 0.6968, 0.1511], ["Se", "2i", 0.2975, 0.8065, 0.8499], ["Se", "2i", 0.3034, 0.2988, 0.3547], ["S", "2i", 0.1889, 0.2113, 0.6501]], "relaxed_in": "r²SCAN+rVV10", "starting_structure": "an ordered model of a disordered alloy, made by putting other elements into a structure from the Materials Project or the Crystallography Open Database and relaxing it with the learned potential PET-OMat"}, "ground_state": {"method": "r²SCAN+rVV10", "program": "dft", "energy_above_hull_meV_per_atom": 31, "magnetic_order": "none"}, "notes_on_the_results": {"notes": ["The direction of the lowest principal value lies 1° from the normal to a and b.", "The conductivity would be 20% higher without four-phonon scattering, and 1% lower in the relaxation-time approximation.", "Our own correction for the longest sound waves, which phono3py's mesh samples poorly, gives 10% of the conductivity.", "A separate calculation of its harmonic spectrum, by frozen waves, found no imaginary mode at its own wavevectors."]}, "run_times": {"this_property": ["Drawing of randomly displaced supercells: 2 s on 4 vCPUs (Intel Xeon).", "r²SCAN+rVV10 single point, 146 runs: from 12 s (48 atoms, 2×2×2 k-mesh) to 90 s (80 atoms, 16 k-points) on 16 vCPUs, summing to 1.7 h.", "r²SCAN DFPT permittivity and Born charges with their ground state (16 atoms, 84 k-points, 216-point k-mesh for the density and further k-points of its own for the field's response): 14 s on one H100 GPU.", "phono3py and FourPhonon, phonon Boltzmann transport with three-phonon scattering and randomly sampled four-phonon processes, after a fit of force constants to given forces (16 atoms, 405 three-phonon q-points): 9.4 min on 16 vCPUs (Intel Xeon).", "Together these used 29 vCPU-hours and 14 s of an H100."]}}